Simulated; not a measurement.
{"formula": "LaMnN3", "space_group": "P-1", "property": "Bader charges", "method": {"name": "r²SCAN, with Bader's analysis of the density", "program": "our DFT code", "known_error": "In our tests on over 100 crystals, our DFT code's and VASP's mean charges of an element differed by 0.01 e in the median, and by about 0.3 e at most, in perchlorates, where our DFT code's match a calculation with all the electrons."}, "notes": ["Sites are numbered by element in the order of the structure's list, and are given only where an element's atoms differ by 0.05 e or more.", "A Bader charge is not an oxidation state: in a salt it's usually smaller, and in an alloy it also counts how the atoms share the space.", "Our own script averages the atoms' charges, and gives any maximum of the density on a bond between two like atoms of a non-metal or metalloid to those atoms.", "The remaining notes are on the crystal's structure and ground state.", "r²SCAN can choose the wrong magnetic order, or give one to a crystal that really has none."], "caution": "The crystal's structure or ground state is in some doubt; see the notes after the results.", "structure": {"cell": {"a": 4.108, "b": 5.544, "c": 6.421, "alpha": 72.47, "beta": 81, "gamma": 78.07}, "sites": [["La", "2i", 0.2635, 0.3275, 0.2523], ["Mn", "2i", 0.1232, 0.1096, 0.8181], ["N", "2i", 0.1499, 0.7474, 0.9539], ["N", "2i", 0.2044, 0.7685, 0.4028], ["N", "2i", 0.5043, 0.794, 0.3434]], "relaxed_in": "r²SCAN", "starting_structure": "a calculated one from the Alexandria database"}, "values": {"mean_charges_e": {"La": 1.92, "Mn": 1.22, "N": -1.05}, "charges_of_unlike_sites_e": {"N1": -1.61, "N2": -0.74, "N3": -0.8}, "mean_basin_volumes_Å3": {"La": 19.4, "Mn": 10.3, "N": 12.7}}, "ground_state": {"method": "r²SCAN", "program": "our DFT code", "energy_above_hull_meV_per_atom": 59, "magnetic_order": "antiferromagnetic"}, "notes_on_the_results": {"notes": ["The remaining notes are on the crystal's structure and ground state.", "The crystal's relaxation moved far from the starting structure.", "Without a U, the gap in r²SCAN of a compound with moments on an open d shell can be several times too narrow."]}, "run_times": {"this_property": ["Our DFT code, r²SCAN single point with Bader charges (10 atoms, 315 k-points, spin-polarised): 77 s on 16 vCPUs (Intel Xeon)."]}}